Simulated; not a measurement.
{"formula": "SrMg2Au", "space_group": "Cmcm", "property": "shifts of the vibrations at Γ with pressure", "method": {"name": "harmonic modes at Γ, from force constants by perturbation theory in r²SCAN, in cells with 2% less and more volume, with the shape and atoms relaxed", "program": "The DFT code, with our own scripts for the modes and their slopes", "known_error": "In our only test on a metal, Sb, the slope was nearly twice the measured one, while in 14 insulators without moments, half of 62 measured slopes, all under 10 cm⁻¹ per GPa, were met within 0.4."}, "notes": ["A Grüneisen parameter is −d ln ν/d ln V, and a slope is that times the frequency over the bulk modulus, both at zero pressure and 0 K.", "In our tests, two codes' Grüneisen parameters differed by up to 0.15 for lines above 170 cm⁻¹, and mostly by up to 0.4 for those from 90 to 150, and none under 90 was compared. For a line near 90 cm⁻¹ that pressure softens fast, they were −5.9 and −4.4.", "In our tests on 20 non-magnetic metals in r²SCAN, 1.5 times the k-points along each axis changed the highest line's Grüneisen parameter by 3% or less in 18, and by 10 and 14% in the other two.", "The k-points can move a metal's low modes far: in our tests a denser mesh raised one by half in one metal, and made a large imaginary one real in another.", "The values leave out spin–orbit coupling."], "caution": "Some of these results are doubtful; see the notes after them.", "structure": {"cell": {"a": 4.43, "b": 11.314, "c": 8.362}, "sites": [["Sr", "4c", 0, 0.0523, 0.25], ["Mg", "8f", 0, 0.3355, 0.0589], ["Au", "4c", 0, 0.7701, 0.25]], "relaxed_in": "r²SCAN", "starting_structure": "a calculated one from the Materials Cloud three-dimensional crystals database, as copied in the data set Massive Atomic Diversity"}, "values": {"highest_mode_slope_cm-1_per_GPa": 5.7, "highest_mode_gruneisen_parameter": 0.88, "least_gruneisen_parameter_of_modes_from_50_cm-1": 0.6, "modes": [{"frequency_cm-1": 53, "symmetry": "Ag", "allowed_in": "Raman", "gruneisen_parameter": 1.4, "slope_cm-1_per_GPa": 2.0, "kinetic_energy_and_motion": "Au 83%"}, {"frequency_cm-1": 66, "symmetry": "B1g", "allowed_in": "Raman", "gruneisen_parameter": 1.2, "slope_cm-1_per_GPa": 2.1, "kinetic_energy_and_motion": "Au 89%"}, {"frequency_cm-1": 74, "symmetry": "B1u", "allowed_in": "infrared", "gruneisen_parameter": 1.0, "slope_cm-1_per_GPa": 2.1, "kinetic_energy_and_motion": "Sr 66%, Au 33%"}, {"frequency_cm-1": 76, "symmetry": "B3g", "allowed_in": "Raman", "gruneisen_parameter": 1.0, "slope_cm-1_per_GPa": 2.0, "kinetic_energy_and_motion": "Au 99%"}, {"frequency_cm-1": 91, "symmetry": "B3g", "allowed_in": "Raman", "gruneisen_parameter": 0.9, "slope_cm-1_per_GPa": 2.3, "kinetic_energy_and_motion": "Sr 97%"}, {"frequency_cm-1": 91, "symmetry": "B3u", "allowed_in": "infrared", "gruneisen_parameter": 2.0, "slope_cm-1_per_GPa": 4.9, "kinetic_energy_and_motion": "Sr 65%, Au 34%"}, {"frequency_cm-1": 91, "symmetry": "B1g", "allowed_in": "Raman", "gruneisen_parameter": 2.2, "slope_cm-1_per_GPa": 5.3, "kinetic_energy_and_motion": "Sr 90%"}, {"frequency_cm-1": 105, "symmetry": "B2u", "allowed_in": "infrared", "gruneisen_parameter": 2.5, "slope_cm-1_per_GPa": 7.2, "kinetic_energy_and_motion": "Sr 48%, Au 40%"}, {"frequency_cm-1": 108, "symmetry": "Ag", "allowed_in": "Raman", "gruneisen_parameter": 2.4, "slope_cm-1_per_GPa": 7.1, "kinetic_energy_and_motion": "Sr 74%, Au 16%"}, {"frequency_cm-1": 145, "symmetry": "B1u", "allowed_in": "infrared", "gruneisen_parameter": 0.9, "slope_cm-1_per_GPa": 3.5, "kinetic_energy_and_motion": "Mg 99%"}, {"frequency_cm-1": 161, "symmetry": "B3g", "allowed_in": "Raman", "gruneisen_parameter": 1.9, "slope_cm-1_per_GPa": 8.5, "kinetic_energy_and_motion": "Mg 97%"}, {"frequency_cm-1": 167, "symmetry": "B2u", "allowed_in": "infrared", "gruneisen_parameter": 1.2, "slope_cm-1_per_GPa": 5.3, "kinetic_energy_and_motion": "Mg 75%, Sr 25%"}, {"frequency_cm-1": 174, "symmetry": "Au", "allowed_in": "neither Raman nor infrared", "gruneisen_parameter": 1.22, "slope_cm-1_per_GPa": 5.7, "kinetic_energy_and_motion": "Mg 100%"}, {"frequency_cm-1": 180, "symmetry": "Ag", "allowed_in": "Raman", "gruneisen_parameter": 1.66, "slope_cm-1_per_GPa": 8.1, "kinetic_energy_and_motion": "Mg 91%"}, {"frequency_cm-1": 184, "symmetry": "B3u", "allowed_in": "infrared", "gruneisen_parameter": 1.42, "slope_cm-1_per_GPa": 7.1, "kinetic_energy_and_motion": "Mg 84%"}, {"frequency_cm-1": 190, "symmetry": "B1u", "allowed_in": "infrared", "gruneisen_parameter": 1.57, "slope_cm-1_per_GPa": 8.1, "kinetic_energy_and_motion": "Mg 85%"}, {"frequency_cm-1": 214, "symmetry": "B3g", "allowed_in": "Raman", "gruneisen_parameter": 0.9, "slope_cm-1_per_GPa": 5.2, "kinetic_energy_and_motion": "Mg 99%"}, {"frequency_cm-1": 232, "symmetry": "B2g", "allowed_in": "Raman", "gruneisen_parameter": 0.6, "slope_cm-1_per_GPa": 3.8, "kinetic_energy_and_motion": "Mg 100%"}, {"frequency_cm-1": 233, "symmetry": "B2u", "allowed_in": "infrared", "gruneisen_parameter": 0.93, "slope_cm-1_per_GPa": 5.9, "kinetic_energy_and_motion": "Mg 99%"}, {"frequency_cm-1": 237, "symmetry": "B1g", "allowed_in": "Raman", "gruneisen_parameter": 0.61, "slope_cm-1_per_GPa": 3.9, "kinetic_energy_and_motion": "Mg 99%"}, {"frequency_cm-1": 240, "symmetry": "Ag", "allowed_in": "Raman", "gruneisen_parameter": 0.88, "slope_cm-1_per_GPa": 5.7, "kinetic_energy_and_motion": "Mg 98%"}], "bulk_modulus_GPa": 37, "percent_change_of_axes_for_1_percent_of_volume": {"a": 0.23, "b": 0.52, "c": 0.26}}, "ground_state": {"method": "r²SCAN", "program": "dft", "energy_above_hull_meV_per_atom": 0, "magnetic_order": "none"}, "notes_on_the_results": {"notes": ["If it's really a metal, free electrons largely hide the infrared lines.", "A separate calculation of its harmonic spectrum, by frozen waves, found no imaginary mode at its own wavevectors."]}, "run_times": {"this_property": ["r²SCAN relaxation in a fixed cell, 8 runs (8 atoms, 480 k-points): from 8 s (1 step) to 23 s (4 steps) on 16 vCPUs (AMD EPYC), summing to 1.9 min.", "r²SCAN DFPT Γ-point phonons with their ground state, 3 runs (8 atoms, 480 k-points): 6.4 to 6.8 min each on 16 vCPUs (AMD EPYC), summing to 20 min.", "Together these used 5.8 vCPU-hours."]}}